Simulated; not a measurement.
{"material": "NbNi₃ on Si(111)", "family": "metallic compounds on silicon and germanium", "design": {"semiconductor": "Si", "face": "(111)", "contact": "NbNi3"}, "name": "NbNi₃ on Si(111)", "semiconductor": "Si", "semiconductor_face": "(111)", "contact": "NbNi3", "contact_structure": "relaxed from COD 1522733", "contact_space_group": "Pmmn", "spin": "none, so any magnetic order is left out", "terminating_element": null, "segregated_element": null, "method": "Periodic cells of alternating semiconductor and contact, each with two interfaces and its own orientation of the contact, which takes the strain. The learned potential PET-MAD chose each cell's endings and arrangement. Our DFT code then relaxed all but the semiconductor's middle in r²SCAN (PAW, 480 eV). A barrier joins r²SCAN's Fermi level to the bulk's HSE06 band edges through the electrostatic potential in that middle, with spin–orbit coupling in the valence edge. It and the interface energy are means of the cell's two interfaces. The interface energy is against the bulk semiconductor and the strained contact, whose strain energy is the learned potential's, at the chemical potentials given, which are in the middle of any range that is left free, and against the pure element for any added atoms. That with no reservoir has each cell at the potentials that favour it least, of those that the two crystals allow. A relaxation has settled once its forces are under 0.12 eV/Å and the next step promises under 0.03 eV, or once they are under 0.35 eV/Å and two steps have gained under 0.03 eV.", "check_against_measurements": {"summary": "This method failed its comparison with measurements on such contacts. Against published barriers of 12 compound contacts on Si and Ge, half of them sputtered nitrides and most with one reading, it was 0.30 eV off (root mean square). The difference between two contacts was 0.36 eV off, which is worse than the 0.26 eV of predicting none, and had the right sign in only 7 of 18 pairs that differ by 0.2 eV or more. Three of the nitrides, including the worst miss, had an amorphous layer at the interface, which the calculation lacks, but it fails without them too. SiGe and interface energies are unchecked. So these values are this method's, and aren't known to be a real contact's.", "properties": {}}, "notes": ["every interface is clean and at 0 K; the search lets the outer 3 to 4 Å of each crystal mix, which for a reactive metal can take up most or all of the contact, as that may be only 11 Å thick", "the search is short and can miss the lowest arrangement, and the barriers have no image lowering or band bending", "the k-mesh is shifted to leave out the zone's centre, so states at a band's very edge aren't sampled; a negative barrier means that the Fermi level lies in the band, and its size is rough", "VASP supplied the band edges' small steps from the k-mesh to the true extrema, and the spin–orbit shift"], "caution": "Some of these results are doubtful; see the notes after them.", "electron_barrier_eV": 0.59, "hole_barrier_eV": 0.53, "hse06_band_gap_eV": 1.12, "interface_energy_J_per_m2": -0.15, "interface_energy_with_no_reservoir_J_per_m2": 0.17, "values_are": "means over the cells", "cells_without_a_result": 0, "barrier_standard_error_eV": 0.08, "barrier_standard_error_is": "from the 0.14 eV by which such a contact's cells usually scatter", "chemical_potentials_against_the_elements_eV": {"Si": 0.0, "Nb": -0.56, "Ni": -0.19}, "cells": [{"contact_face": "(001)", "contact_strains_percent": [4.5, 0.5], "area_angstrom2": 89.7, "formula": "Nb24Ni92Si112", "electron_barrier_eV": 0.56, "hole_barrier_eV": 0.55, "interface_energy_J_per_m2": -0.23, "rough_electron_barriers_at_the_semiconductors_upper_and_lower_faces_from_the_field_in_its_middle_eV": [0.71, 0.42], "depth_of_the_deepest_atom_whose_bonding_differs_from_the_bulks_angstrom": 3.9, "k_mesh": [4, 4, 1], "largest_force_eV_per_angstrom": 0.104, "relaxation_settled": true, "thickest_mixed_layer_angstrom": 2.8, "contact_atoms": 116, "contact_atoms_over_3.6_angstrom_from_the_semiconductors": 64, "structure_from_the_learned_potential": {"lattice_angstrom": [[-1.923, 9.993, 0.0], [-7.693, -6.662, 0.0], [-0.771, 2.522, 39.638]], "species": ["Ni", "Nb", "Nb", "Nb", "Nb", "Ni", "Ni", "Ni", "Ni", "Ni", "Ni", "Ni", "Ni", "Ni", "Ni", "Ni", "Si", "Ni", "Si", "Si", "Ni", "Si", "Ni", "Si", "Si", "Ni", "Si", "Ni", "Ni", "Ni", "Ni", "Ni", "Si", "Si", "Si", "Si", "Si", "Si", "Si", "Ni", "Si", "Si", "Si", "Si", "Si", "Si", "Si", "Si", "Si", "Si", "Si", "Si", "Si", "Si", "Si", "Si", "Si", "Si", "Si", "Si", "Si", "Si", "Si", "Si", "Si", "Si", "Si", "Si", "Si", "Si", "Si", "Si", "Si", "Si", "Si", "Si", "Si", "Si", "Si", "Si", "Si", "Si", "Si", "Si", "Si", "Si", "Si", "Si", "Si", "Si", "Si", "Si", "Si", "Si", "Si", "Si", "Si", "Si", "Si", "Si", "Si", "Si", "Si", "Si", "Si", "Si", "Si", "Si", "Si", "Si", "Si", "Si", "Si", "Si", "Si", "Si", "Si", "Si", "Si", "Si", "Si", "Si", "Si", "Si", "Si", "Si", "Si", "Si", "Si", "Si", "Si", "Ni", "Ni", "Ni", "Ni", "Ni", "Si", "Si", "Ni", "Si", "Ni", "Si", "Ni", "Si", "Si", "Ni", "Si", "Ni", "Ni", "Ni", "Ni", "Ni", "Ni", "Ni", "Ni", "Ni", "Ni", "Ni", "Ni", "Ni", "Nb", "Nb", "Nb", "Nb", "Nb", "Nb", "Nb", "Nb", "Ni", "Ni", "Ni", "Ni", "Ni", "Ni", "Ni", "Ni", "Ni", "Ni", "Ni", "Ni", "Ni", "Ni", "Ni", "Ni", "Ni", "Ni", "Ni", "Ni", "Ni", "Ni", "Ni", "Ni", "Nb", "Nb", "Nb", "Nb", "Nb", "Nb", "Nb", "Nb", "Ni", "Ni", "Ni", "Ni", "Ni", "Ni", "Ni", "Ni", "Ni", "Ni", "Ni", "Ni", "Ni", "Ni", "Ni", "Ni", "Ni", "Ni", "Ni", "Ni", "Ni", "Ni", "Ni", "Ni", "Nb", "Nb", "Nb", "Nb"], "cartesian_positions_angstrom": [[-1.696, 2.266, -14.89], [-6.503, 4.116, -14.742], [-2.175, 4.897, -14.736], [-1.207, -0.232, -14.693], [-5.537, -1.064, -14.581], [-5.944, 1.475, -14.457], [-2.601, 7.336, -14.185], [-3.182, -1.872, -13.986], [-8.2, 2.404, -13.922], [-7.151, -5.19, -13.978], [-4.642, 5.618, -14.015], [-7.628, -2.746, -13.901], [-5.122, -3.516, -13.795], [-4.005, 3.162, -13.904], [-3.583, 0.596, -13.801], [-7.882, -0.151, -13.592], [-1.833, 2.926, -12.874], [-6.021, 2.993, -12.432], [-7.692, 4.549, -12.259], [-2.018, -1.172, -12.176], [-5.77, 0.207, -12.103], [-6.522, -1.958, -12.125], [-1.903, 9.767, -12.169], [-3.286, 5.466, -12.286], [-7.769, 1.782, -11.762], [-2.112, 7.295, -11.669], [-4.146, 1.863, -11.941], [-4.19, -2.05, -11.734], [-1.218, 4.823, -11.801], [-5.618, 5.438, -11.713], [-7.578, -4.111, -11.598], [-2.066, 1.114, -11.522], [-4.271, 6.946, -10.631], [-3.905, -0.128, -10.618], [-7.745, -0.251, -10.651], [-5.492, -3.575, -10.594], [-4.878, 3.721, -10.525], [-2.372, 3.323, -10.493], [-0.216, 0.766, -10.286], [-5.946, 1.682, -10.134], [-3.873, 6.685, -8.299], [-7.663, -0.028, -8.306], [-3.832, -0.043, -8.259], [-5.722, -3.363, -8.26], [-5.757, 3.278, -8.317], [-7.673, -6.611, -8.116], [-1.933, 3.323, -8.196], [-1.912, 7.756, -7.517], [-5.744, 1.071, -7.503], [-3.857, 4.445, -7.468], [-7.662, -2.249, -7.487], [-3.84, -2.236, -7.436], [-7.632, 4.437, -7.444], [-1.952, 1.109, -7.424], [-7.693, -2.221, -5.104], [-1.923, 7.773, -5.104], [-5.77, 1.11, -5.104], [-7.693, 4.442, -5.104], [-1.923, 1.11, -5.104], [-3.846, 4.442, -5.104], [-3.846, -2.221, -5.104], [-5.77, -1.11, -4.318], [-7.693, 2.221, -4.318], [-3.846, 2.221, -4.318], [-5.77, 5.552, -4.318], [-7.693, -4.442, -4.318], [-1.923, 5.552, -4.318], [-1.923, -1.11, -4.318], [-5.77, -1.11, -1.963], [-7.693, 2.221, -1.963], [-3.846, 2.221, -1.963], [-5.77, 5.552, -1.963], [-7.693, -4.442, -1.963], [-1.923, 5.552, -1.963], [-1.923, -1.11, -1.963], [-3.846, 0.0, -1.178], [-5.77, 3.331, -1.178], [-1.923, 3.331, -1.178], [-3.846, 6.662, -1.178], [-5.77, -3.331, -1.178], [-7.693, 0.0, -1.178], [-1.923, 9.993, -1.178], [-3.846, 0.0, 1.178], [-5.77, 3.331, 1.178], [-1.923, 3.331, 1.178], [-3.846, 6.662, 1.178], [-5.77, -3.331, 1.178], [-7.693, 0.0, 1.178], [-1.923, 9.993, 1.178], [-1.923, 1.11, 1.963], [-3.846, 4.442, 1.963], [-7.693, -2.221, 1.963], [-1.923, 7.773, 1.963], [-3.846, -2.221, 1.963], [-5.77, 1.11, 1.963], [-7.693, 4.442, 1.963], [-1.923, 1.11, 4.318], [-3.846, 4.442, 4.318], [-7.693, -2.221, 4.318], [-1.923, 7.773, 4.318], [-3.846, -2.221, 4.318], [-5.77, 1.11, 4.318], [-7.693, 4.442, 4.318], [-7.693, -4.442, 5.104], [-1.923, 5.552, 5.104], [-5.77, -1.11, 5.104], [-7.693, 2.221, 5.104], [-1.923, -1.11, 5.104], [-3.846, 2.221, 5.104], [-5.77, 5.552, 5.104], [-5.779, -1.103, 7.398], [-5.751, 5.518, 7.446], [-1.913, -1.111, 7.458], [-1.953, 5.533, 7.476], [-7.709, 2.26, 7.477], [-3.858, 2.241, 7.499], [-7.72, -4.45, 7.508], [-5.747, -3.326, 8.131], [-7.708, 0.013, 8.15], [-3.862, -0.011, 8.175], [-3.864, 6.666, 8.265], [-0.02, 0.004, 8.336], [-5.783, 3.322, 8.342], [-1.94, 3.329, 8.344], [-5.083, -2.882, 10.293], [-4.0, -0.733, 10.372], [-7.669, 0.063, 10.469], [-3.957, 6.725, 10.638], [-0.117, -0.029, 10.734], [-5.805, 3.371, 10.755], [-2.039, 3.351, 10.757], [-1.916, 5.576, 11.344], [-7.844, 2.188, 11.535], [-2.064, -1.139, 11.551], [-5.956, -1.067, 11.572], [-5.742, 5.572, 11.6], [-2.236, 1.135, 11.642], [-5.888, 1.199, 12.031], [-7.959, -4.7, 12.038], [-7.758, 4.337, 12.066], [-4.027, 2.538, 12.05], [-2.096, 7.771, 12.172], [-5.924, -3.434, 12.204], [-3.763, 4.715, 12.161], [-7.882, -2.391, 12.294], [-3.966, 0.089, 12.547], [-3.72, -2.353, 12.67], [-7.922, -0.087, 12.688], [-2.173, 3.54, 13.665], [-6.547, 2.74, 13.783], [-2.607, 6.049, 13.847], [-1.783, 0.951, 13.87], [-3.243, 8.529, 13.981], [-6.911, 5.229, 13.994], [-6.002, 0.233, 14.073], [-5.55, -2.151, 14.113], [-7.502, -3.871, 14.382], [-4.127, 1.865, 14.509], [-8.498, 1.134, 14.633], [-5.083, 6.842, 14.711], [-8.96, 3.592, 14.612], [-4.586, 4.34, 14.687], [-7.975, -1.418, 14.838], [-3.626, -0.641, 14.901], [-6.301, 1.53, 16.114], [-5.358, -3.511, 16.167], [-2.925, 7.3, 16.116], [-1.966, 2.324, 15.983], [-6.785, 3.982, 16.135], [-5.824, -0.988, 16.279], [-1.448, -0.164, 16.157], [-2.468, 4.806, 16.132], [-4.356, 3.14, 16.866], [-3.397, -1.881, 16.973], [-8.698, 2.353, 16.865], [-7.758, -2.703, 16.911], [-4.852, 5.617, 16.902], [-3.878, 0.688, 16.93], [-7.265, -5.172, 16.825], [-8.219, -0.145, 16.932], [-6.54, 2.76, 18.334], [-5.577, -2.25, 18.375], [-3.157, 8.585, 18.32], [-2.211, 3.56, 18.291], [-7.01, 5.208, 18.339], [-6.052, 0.256, 18.364], [-1.712, 1.084, 18.288], [-2.684, 6.046, 18.323], [-4.133, 1.916, 19.055], [-5.087, 6.882, 19.068], [-8.455, 1.097, 19.051], [-7.481, -3.937, 19.035], [-4.607, 4.389, 19.157], [-3.646, -0.582, 19.167], [-8.941, 3.579, 19.155], [-7.978, -1.424, 19.155], [-6.296, 1.504, 20.543], [-5.331, -3.526, 20.53], [-2.923, 7.327, 20.494], [-1.953, 2.309, 20.489], [-6.769, 3.98, 20.659], [-5.82, -0.995, 20.629], [-1.479, -0.168, 20.609], [-2.444, 4.813, 20.593], [-4.369, 3.136, 21.343], [-3.394, -1.85, 21.323], [-8.686, 2.327, 21.372], [-7.734, -2.693, 21.321], [-4.852, 5.657, 21.336], [-3.879, 0.678, 21.341], [-7.246, -5.189, 21.369], [-8.216, -0.153, 21.336], [-6.559, 2.735, 22.846], [-5.558, -2.242, 22.721], [-3.156, 8.59, 22.751], [-2.194, 3.538, 22.708], [-7.034, 5.222, 22.811], [-6.032, 0.26, 22.791], [-1.706, 1.058, 22.791], [-2.682, 6.097, 22.707], [-4.154, 1.903, 23.51], [-5.088, 6.9, 23.472], [-8.439, 1.074, 23.54], [-7.504, -3.928, 23.482], [-4.654, 4.382, 23.544], [-3.636, -0.582, 23.535], [-8.938, 3.544, 23.671], [-7.917, -1.405, 23.526]]}, "structure_relaxed_in_r2scan": {"lattice_angstrom": [[-1.923, 9.993, 0.0], [-7.693, -6.662, 0.0], [-0.781, 2.521, 39.62]], "species": ["Ni", "Nb", "Nb", "Nb", "Nb", "Ni", "Ni", "Ni", "Ni", "Ni", "Ni", "Ni", "Ni", "Ni", "Ni", "Ni", "Si", "Ni", "Si", "Si", "Ni", "Si", "Ni", "Si", "Si", "Ni", "Si", "Ni", "Ni", "Ni", "Ni", "Ni", "Si", "Si", "Si", "Si", "Si", "Si", "Si", "Ni", "Si", "Si", "Si", "Si", "Si", "Si", "Si", "Si", "Si", "Si", "Si", "Si", "Si", "Si", "Si", "Si", "Si", "Si", "Si", "Si", "Si", "Si", "Si", "Si", "Si", "Si", "Si", "Si", "Si", "Si", "Si", "Si", "Si", "Si", "Si", "Si", "Si", "Si", "Si", "Si", "Si", "Si", "Si", "Si", "Si", "Si", "Si", "Si", "Si", "Si", "Si", "Si", "Si", "Si", "Si", "Si", "Si", "Si", "Si", "Si", "Si", "Si", "Si", "Si", "Si", "Si", "Si", "Si", "Si", "Si", "Si", "Si", "Si", "Si", "Si", "Si", "Si", "Si", "Si", "Si", "Si", "Si", "Si", "Si", "Si", "Si", "Si", "Si", "Si", "Si", "Si", "Ni", "Ni", "Ni", "Ni", "Ni", "Si", "Si", "Ni", "Si", "Ni", "Si", "Ni", "Si", "Si", "Ni", "Si", "Ni", "Ni", "Ni", "Ni", "Ni", "Ni", "Ni", "Ni", "Ni", "Ni", "Ni", "Ni", "Ni", "Nb", "Nb", "Nb", "Nb", "Nb", "Nb", "Nb", "Nb", "Ni", "Ni", "Ni", "Ni", "Ni", "Ni", "Ni", "Ni", "Ni", "Ni", "Ni", "Ni", "Ni", "Ni", "Ni", "Ni", "Ni", "Ni", "Ni", "Ni", "Ni", "Ni", "Ni", "Ni", "Nb", "Nb", "Nb", "Nb", "Nb", "Nb", "Nb", "Nb", "Ni", "Ni", "Ni", "Ni", "Ni", "Ni", "Ni", "Ni", "Ni", "Ni", "Ni", "Ni", "Ni", "Ni", "Ni", "Ni", "Ni", "Ni", "Ni", "Ni", "Ni", "Ni", "Ni", "Ni", "Nb", "Nb", "Nb", "Nb"], "cartesian_positions_angstrom": [[-1.678, 2.264, -14.888], [-6.498, 4.108, -14.737], [-2.158, 4.891, -14.755], [-1.197, -0.242, -14.699], [-5.52, -1.078, -14.584], [-5.925, 1.472, -14.451], [-2.565, 7.327, -14.233], [-3.172, -1.913, -13.985], [-8.192, 2.397, -13.913], [-7.151, -5.179, -13.966], [-4.653, 5.629, -14.04], [-7.614, -2.744, -13.89], [-5.129, -3.522, -13.905], [-3.997, 3.165, -13.884], [-3.561, 0.584, -13.789], [-7.846, -0.117, -13.577], [-1.785, 2.92, -12.883], [-6.04, 2.954, -12.418], [-7.706, 4.546, -12.248], [-2.051, -1.14, -12.197], [-5.752, 0.2, -12.105], [-6.525, -1.965, -12.107], [-1.916, 9.743, -12.167], [-3.297, 5.507, -12.345], [-7.804, 1.795, -11.751], [-2.142, 7.306, -11.672], [-4.138, 1.861, -11.957], [-4.19, -2.049, -11.735], [-1.247, 4.848, -11.808], [-5.623, 5.43, -11.73], [-7.577, -4.086, -11.571], [-2.061, 1.124, -11.513], [-4.274, 6.936, -10.643], [-3.877, -0.125, -10.615], [-7.749, -0.243, -10.654], [-5.495, -3.58, -10.594], [-4.887, 3.715, -10.529], [-2.385, 3.311, -10.494], [-0.195, 0.76, -10.297], [-5.998, 1.676, -10.11], [-3.881, 6.684, -8.306], [-7.663, -0.028, -8.306], [-3.84, -0.036, -8.258], [-5.728, -3.363, -8.265], [-5.754, 3.292, -8.314], [-7.673, -6.62, -8.123], [-1.944, 3.321, -8.193], [-1.915, 7.751, -7.518], [-5.747, 1.079, -7.492], [-3.864, 4.449, -7.456], [-7.666, -2.249, -7.487], [-3.844, -2.233, -7.433], [-7.634, 4.44, -7.445], [-1.951, 1.106, -7.425], [-7.693, -2.221, -5.104], [-1.923, 7.773, -5.104], [-5.77, 1.11, -5.104], [-7.693, 4.442, -5.104], [-1.923, 1.11, -5.104], [-3.846, 4.442, -5.104], [-3.846, -2.221, -5.104], [-5.77, -1.11, -4.318], [-7.693, 2.221, -4.318], [-3.846, 2.221, -4.318], [-5.77, 5.552, -4.318], [-7.693, -4.442, -4.318], [-1.923, 5.552, -4.318], [-1.923, -1.11, -4.318], [-5.77, -1.11, -1.963], [-7.693, 2.221, -1.963], [-3.846, 2.221, -1.963], [-5.77, 5.552, -1.963], [-7.693, -4.442, -1.963], [-1.923, 5.552, -1.963], [-1.923, -1.11, -1.963], [-3.846, 0.0, -1.178], [-5.77, 3.331, -1.178], [-1.923, 3.331, -1.178], [-3.846, 6.662, -1.178], [-5.77, -3.331, -1.178], [-7.693, 0.0, -1.178], [-1.923, 9.993, -1.178], [-3.846, 0.0, 1.178], [-5.77, 3.331, 1.178], [-1.923, 3.331, 1.178], [-3.846, 6.662, 1.178], [-5.77, -3.331, 1.178], [-7.693, 0.0, 1.178], [-1.923, 9.993, 1.178], [-1.923, 1.11, 1.963], [-3.846, 4.442, 1.963], [-7.693, -2.221, 1.963], [-1.923, 7.773, 1.963], [-3.846, -2.221, 1.963], [-5.77, 1.11, 1.963], [-7.693, 4.442, 1.963], [-1.923, 1.11, 4.318], [-3.846, 4.442, 4.318], [-7.693, -2.221, 4.318], [-1.923, 7.773, 4.318], [-3.846, -2.221, 4.318], [-5.77, 1.11, 4.318], [-7.693, 4.442, 4.318], [-7.693, -4.442, 5.104], [-1.923, 5.552, 5.104], [-5.77, -1.11, 5.104], [-7.693, 2.221, 5.104], [-1.923, -1.11, 5.104], [-3.846, 2.221, 5.104], [-5.77, 5.552, 5.104], [-5.778, -1.103, 7.4], [-5.754, 5.526, 7.446], [-1.923, -1.106, 7.462], [-1.957, 5.536, 7.48], [-7.715, 2.266, 7.482], [-3.863, 2.249, 7.487], [-7.734, -4.455, 7.502], [-5.764, -3.334, 8.127], [-7.704, 0.013, 8.147], [-3.871, 0.006, 8.178], [-3.866, 6.671, 8.267], [-0.028, 0.007, 8.351], [-5.781, 3.326, 8.335], [-1.945, 3.328, 8.338], [-5.084, -2.884, 10.284], [-3.977, -0.767, 10.357], [-7.631, 0.045, 10.458], [-3.946, 6.729, 10.638], [-0.12, -0.034, 10.757], [-5.812, 3.38, 10.735], [-2.039, 3.371, 10.74], [-1.895, 5.585, 11.359], [-7.84, 2.181, 11.512], [-2.07, -1.132, 11.561], [-5.94, -1.05, 11.569], [-5.751, 5.576, 11.596], [-2.233, 1.144, 11.654], [-5.888, 1.214, 12.034], [-7.967, -4.692, 12.073], [-7.748, 4.332, 12.07], [-4.015, 2.547, 12.043], [-2.106, 7.776, 12.181], [-5.922, -3.422, 12.206], [-3.76, 4.729, 12.141], [-7.87, -2.372, 12.253], [-3.969, 0.092, 12.559], [-3.709, -2.362, 12.696], [-7.925, -0.062, 12.672], [-2.143, 3.512, 13.64], [-6.564, 2.731, 13.784], [-2.607, 6.047, 13.862], [-1.783, 0.935, 13.87], [-3.242, 8.502, 13.994], [-6.913, 5.246, 13.991], [-6.007, 0.23, 14.063], [-5.551, -2.171, 14.126], [-7.511, -3.878, 14.394], [-4.113, 1.873, 14.494], [-8.487, 1.121, 14.652], [-5.075, 6.843, 14.735], [-8.959, 3.584, 14.612], [-4.588, 4.352, 14.696], [-7.967, -1.424, 14.829], [-3.622, -0.641, 14.91], [-6.288, 1.522, 16.108], [-5.348, -3.499, 16.179], [-2.91, 7.296, 16.12], [-1.959, 2.321, 15.97], [-6.785, 3.979, 16.138], [-5.821, -0.985, 16.296], [-1.438, -0.164, 16.174], [-2.462, 4.801, 16.154], [-4.347, 3.135, 16.856], [-3.385, -1.892, 16.98], [-8.68, 2.358, 16.861], [-7.76, -2.709, 16.911], [-4.856, 5.61, 16.905], [-3.878, 0.696, 16.929], [-7.26, -5.162, 16.819], [-8.218, -0.141, 16.926], [-6.532, 2.76, 18.326], [-5.581, -2.242, 18.379], [-3.148, 8.593, 18.323], [-2.214, 3.559, 18.291], [-7.012, 5.208, 18.34], [-6.042, 0.255, 18.366], [-1.702, 1.077, 18.288], [-2.677, 6.042, 18.326], [-4.133, 1.911, 19.049], [-5.088, 6.878, 19.064], [-8.447, 1.097, 19.041], [-7.482, -3.939, 19.029], [-4.599, 4.383, 19.16], [-3.634, -0.581, 19.168], [-8.932, 3.581, 19.152], [-7.975, -1.425, 19.158], [-6.298, 1.508, 20.528], [-5.33, -3.532, 20.519], [-2.919, 7.328, 20.478], [-1.953, 2.307, 20.473], [-6.768, 3.978, 20.656], [-5.815, -0.996, 20.634], [-1.475, -0.167, 20.601], [-2.438, 4.812, 20.595], [-4.371, 3.134, 21.341], [-3.386, -1.857, 21.313], [-8.688, 2.325, 21.364], [-7.725, -2.695, 21.313], [-4.86, 5.654, 21.325], [-3.882, 0.68, 21.334], [-7.255, -5.184, 21.359], [-8.212, -0.148, 21.322], [-6.564, 2.732, 22.841], [-5.557, -2.24, 22.721], [-3.151, 8.601, 22.746], [-2.197, 3.539, 22.699], [-7.032, 5.213, 22.807], [-6.029, 0.255, 22.79], [-1.702, 1.047, 22.791], [-2.682, 6.099, 22.697], [-4.17, 1.905, 23.511], [-5.097, 6.888, 23.448], [-8.423, 1.075, 23.517], [-7.502, -3.926, 23.473], [-4.65, 4.383, 23.53], [-3.627, -0.587, 23.507], [-8.935, 3.545, 23.66], [-7.927, -1.41, 23.506]]}}, {"contact_face": "(001)", "contact_strains_percent": [6.3, -1.2], "area_angstrom2": 89.7, "formula": "Nb24Ni91Si112", "electron_barrier_eV": 0.59, "hole_barrier_eV": 0.52, "interface_energy_J_per_m2": -0.14, "rough_electron_barriers_at_the_semiconductors_upper_and_lower_faces_from_the_field_in_its_middle_eV": [0.69, 0.5], "k_mesh": [4, 2, 1], "largest_force_eV_per_angstrom": 0.104, "relaxation_settled": true, "thickest_mixed_layer_angstrom": 3.2, "contact_atoms": 115, "contact_atoms_over_3.6_angstrom_from_the_semiconductors": 61, "structure_from_the_learned_potential": {"lattice_angstrom": [[0.0, 6.662, 0.0], [-13.463, -3.331, 0.0], [2.784, -0.6, 39.383]], "species": ["Ni", "Nb", "Nb", "Nb", "Nb", "Ni", "Ni", "Ni", "Ni", "Ni", "Ni", "Ni", "Ni", "Ni", "Ni", "Ni", "Si", "Si", "Si", "Ni", "Ni", "Si", "Ni", "Si", "Si", "Ni", "Ni", "Si", "Ni", "Ni", "Ni", "Ni", "Si", "Si", "Si", "Si", "Si", "Si", "Si", "Si", "Si", "Si", "Si", "Si", "Si", "Si", "Si", "Si", "Si", "Si", "Si", "Si", "Si", "Si", "Si", "Si", "Si", "Si", "Si", "Si", "Si", "Si", "Si", "Si", "Si", "Si", "Si", "Si", "Si", "Si", "Si", "Si", "Si", "Si", "Si", "Si", "Si", "Si", "Si", "Si", "Si", "Si", "Si", "Si", "Si", "Si", "Si", "Si", "Si", "Si", "Si", "Si", "Si", "Si", "Si", "Si", "Si", "Si", "Si", "Si", "Si", "Si", "Si", "Si", "Si", "Si", "Si", "Si", "Si", "Si", "Si", "Si", "Si", "Si", "Si", "Si", "Si", "Si", "Si", "Si", "Si", "Si", "Si", "Ni", "Si", "Si", "Ni", "Si", "Si", "Si", "Si", "Ni", "Ni", "Si", "Si", "Si", "Si", "Ni", "Si", "Ni", "Ni", "Si", "Ni", "Ni", "Ni", "Ni", "Ni", "Si", "Si", "Ni", "Ni", "Ni", "Ni", "Ni", "Ni", "Ni", "Ni", "Nb", "Ni", "Ni", "Nb", "Nb", "Nb", "Nb", "Nb", "Nb", "Nb", "Ni", "Ni", "Ni", "Ni", "Ni", "Ni", "Ni", "Ni", "Ni", "Ni", "Ni", "Ni", "Ni", "Ni", "Ni", "Ni", "Ni", "Ni", "Ni", "Ni", "Ni", "Ni", "Ni", "Ni", "Nb", "Nb", "Nb", "Nb", "Nb", "Nb", "Nb", "Nb", "Ni", "Ni", "Ni", "Ni", "Ni", "Ni", "Ni", "Ni", "Ni", "Ni", "Ni", "Ni", "Ni", "Ni", "Ni", "Ni", "Ni", "Ni", "Ni", "Ni", "Ni", "Ni", "Ni", "Ni", "Nb", "Nb", "Nb", "Nb"], "cartesian_positions_angstrom": [[-11.672, -0.532, -14.859], [-10.153, 4.031, -14.598], [-13.408, 1.783, -14.57], [-6.659, -0.072, -14.511], [-3.37, 2.439, -14.492], [-1.66, 0.432, -14.483], [-8.417, 2.004, -14.517], [-5.012, 4.582, -14.32], [-2.38, 4.74, -13.921], [-9.222, -0.37, -13.936], [-7.578, 4.322, -13.878], [-0.851, 2.781, -13.87], [-10.825, 1.518, -13.881], [-5.898, 2.316, -13.663], [-12.772, -2.412, -13.678], [-3.976, 0.038, -13.274], [-12.28, -0.029, -12.879], [-1.909, 1.102, -12.329], [-3.887, 4.244, -12.29], [-7.819, 1.072, -12.36], [-9.552, 2.8, -12.301], [-11.905, 2.727, -12.262], [-11.048, -1.799, -11.94], [-5.681, 0.918, -11.888], [-7.35, 3.27, -11.88], [-5.887, -1.392, -11.832], [-8.568, -1.434, -11.83], [-9.92, 0.523, -11.846], [-2.119, 5.529, -11.63], [-3.824, 2.083, -11.599], [-0.045, 2.047, -11.44], [-13.418, 1.192, -11.422], [-1.893, 3.312, -10.759], [-3.894, -0.193, -10.7], [-0.319, -0.054, -10.642], [-5.459, 3.286, -10.551], [-7.406, -0.191, -10.506], [-9.656, 3.94, -10.437], [-11.742, -0.093, -10.458], [-1.935, 3.304, -8.348], [-3.858, -0.035, -8.309], [-0.035, 6.649, -8.285], [-5.724, 3.339, -8.226], [-7.637, 0.031, -8.209], [-9.624, 3.392, -8.186], [-11.547, 0.013, -8.155], [-1.946, 1.105, -7.496], [-9.596, 1.133, -7.482], [-0.045, 4.434, -7.465], [-3.806, 4.434, -7.457], [-7.659, 4.462, -7.451], [-5.72, 1.121, -7.449], [-11.588, -2.222, -7.444], [-7.693, 4.442, -5.104], [-3.846, 4.442, -5.104], [-5.77, 1.11, -5.104], [0.0, 4.442, -5.104], [-1.923, 1.11, -5.104], [-9.616, 1.11, -5.104], [-11.539, -2.221, -5.104], [-5.77, -1.11, -4.318], [-1.923, 5.552, -4.318], [-3.846, 2.221, -4.318], [-11.539, 2.221, -4.318], [0.0, 2.221, -4.318], [-7.693, 2.221, -4.318], [-9.616, -1.11, -4.318], [-5.77, -1.11, -1.963], [-1.923, 5.552, -1.963], [-3.846, 2.221, -1.963], [-11.539, 2.221, -1.963], [0.0, 2.221, -1.963], [-7.693, 2.221, -1.963], [-9.616, -1.11, -1.963], [-3.846, 0.0, -1.178], [0.0, 6.662, -1.178], [-1.923, 3.331, -1.178], [-9.616, 3.331, -1.178], [-11.539, 0.0, -1.178], [-5.77, 3.331, -1.178], [-7.693, 0.0, -1.178], [-3.846, 0.0, 1.178], [0.0, 6.662, 1.178], [-1.923, 3.331, 1.178], [-9.616, 3.331, 1.178], [-11.539, 0.0, 1.178], [-5.77, 3.331, 1.178], [-7.693, 0.0, 1.178], [-1.923, 1.11, 1.963], [-11.539, -2.221, 1.963], [0.0, 4.442, 1.963], [-7.693, 4.442, 1.963], [-9.616, 1.11, 1.963], [-3.846, 4.442, 1.963], [-5.77, 1.11, 1.963], [-1.923, 1.11, 4.318], [-11.539, -2.221, 4.318], [0.0, 4.442, 4.318], [-7.693, 4.442, 4.318], [-9.616, 1.11, 4.318], [-3.846, 4.442, 4.318], [-5.77, 1.11, 4.318], [0.0, 2.221, 5.104], [-9.616, -1.11, 5.104], [-11.539, 2.221, 5.104], [-5.77, -1.11, 5.104], [-7.693, 2.221, 5.104], [-1.923, 5.552, 5.104], [-3.846, 2.221, 5.104], [-5.777, -1.095, 7.413], [-11.563, 2.196, 7.44], [-13.443, -1.088, 7.447], [-3.806, 2.289, 7.459], [-7.629, 2.249, 7.474], [-1.978, 5.566, 7.5], [-9.666, -1.13, 7.557], [-0.018, 6.663, 8.198], [-7.706, -0.008, 8.194], [-9.619, 3.258, 8.222], [-3.931, 0.087, 8.237], [-1.875, 3.348, 8.314], [-5.694, 3.407, 8.298], [-11.593, 0.06, 8.443], [-9.816, 0.18, 10.151], [-13.17, 0.176, 10.331], [-9.13, 2.467, 10.368], [-1.997, 2.841, 10.509], [-7.63, -0.514, 10.468], [-13.418, 2.94, 10.5], [-4.492, 0.371, 10.513], [-5.512, 3.916, 10.621], [-7.614, 3.934, 11.354], [-3.593, 5.249, 11.486], [-0.55, 1.741, 11.858], [-9.507, -1.307, 11.931], [-10.558, 1.162, 12.015], [-11.659, 3.616, 11.952], [-6.059, -0.808, 11.932], [-3.8, 3.156, 12.121], [-8.08, 1.114, 12.048], [-5.556, 1.73, 12.003], [-1.553, 4.224, 12.142], [-12.824, 1.504, 12.131], [-3.057, 1.123, 12.109], [-11.791, -0.784, 12.075], [-1.322, 6.346, 12.315], [-9.544, 3.146, 12.481], [-6.904, 2.927, 13.352], [-4.426, -0.119, 13.405], [-8.059, -1.784, 13.72], [-1.559, 2.638, 13.778], [-9.684, 0.096, 13.812], [-13.112, -2.536, 13.777], [-3.087, 4.641, 13.845], [-11.378, 2.175, 13.916], [-5.612, 4.733, 14.367], [-12.354, -0.152, 14.412], [-6.936, 0.422, 14.468], [-2.261, 0.42, 14.485], [-8.898, 2.294, 14.564], [-4.26, 2.351, 14.587], [-10.608, -2.161, 14.562], [-0.556, 5.109, 14.606], [-0.543, 1.824, 15.976], [-10.657, 1.028, 16.034], [-3.941, -0.701, 15.984], [-7.24, 3.506, 15.942], [-2.287, 3.823, 16.036], [-12.326, 3.122, 16.052], [-5.607, 1.383, 16.392], [-8.87, -0.994, 15.994], [-13.198, 0.815, 16.756], [-9.817, 3.384, 16.71], [-3.067, 1.58, 16.752], [-6.434, -0.87, 16.728], [-1.382, 6.151, 16.753], [-11.47, -1.281, 16.743], [-4.742, 3.671, 16.743], [-8.093, 1.219, 16.729], [-1.387, 2.854, 18.186], [-11.502, 2.074, 18.181], [-4.667, 0.277, 18.258], [-8.114, 4.554, 18.15], [-3.06, 4.93, 18.185], [-13.181, -2.521, 18.187], [-6.497, 2.54, 18.224], [-9.78, -0.024, 18.178], [-12.333, -0.232, 18.866], [-8.986, 2.27, 18.827], [-2.202, 0.568, 18.887], [-5.573, 4.738, 18.863], [-0.549, 5.164, 19.022], [-10.651, -2.304, 18.984], [-3.912, 2.638, 18.986], [-7.253, 0.176, 18.949], [-0.555, 1.854, 20.394], [-10.669, 1.026, 20.352], [-3.868, -0.699, 20.41], [-7.277, 3.498, 20.345], [-2.226, 3.907, 20.528], [-12.336, 3.116, 20.518], [-5.581, 1.395, 20.515], [-8.954, -1.064, 20.482], [-13.194, 0.834, 21.225], [-9.812, 3.306, 21.14], [-3.066, 1.634, 21.195], [-6.384, -0.902, 21.124], [-1.371, 6.201, 21.219], [-11.509, -1.263, 21.173], [-4.72, 3.671, 21.188], [-8.12, 1.212, 21.113], [-1.369, 2.878, 22.681], [-11.496, 2.043, 22.623], [-4.686, 0.334, 22.646], [-8.05, 4.454, 22.529], [-3.058, 4.974, 22.683], [-13.228, -2.479, 22.655], [-6.423, 2.485, 22.608], [-9.87, 0.045, 22.563], [-12.335, -0.222, 23.339], [-8.943, 2.235, 23.234], [-2.233, 0.613, 23.346], [-5.572, 4.724, 23.304], [-0.579, 5.209, 23.482], [-10.679, -2.321, 23.323], [-3.89, 2.664, 23.423], [-7.208, 0.152, 23.241]]}, "structure_relaxed_in_r2scan": {"lattice_angstrom": [[0.0, 6.662, 0.0], [-13.463, -3.331, 0.0], [2.793, -0.595, 39.369]], "species": ["Ni", "Nb", "Nb", "Nb", "Nb", "Ni", "Ni", "Ni", "Ni", "Ni", "Ni", "Ni", "Ni", "Ni", "Ni", "Ni", "Si", "Si", "Si", "Ni", "Ni", "Si", "Ni", "Si", "Si", "Ni", "Ni", "Si", "Ni", "Ni", "Ni", "Ni", "Si", "Si", "Si", "Si", "Si", "Si", "Si", "Si", "Si", "Si", "Si", "Si", "Si", "Si", "Si", "Si", "Si", "Si", "Si", "Si", "Si", "Si", "Si", "Si", "Si", "Si", "Si", "Si", "Si", "Si", "Si", "Si", "Si", "Si", "Si", "Si", "Si", "Si", "Si", "Si", "Si", "Si", "Si", "Si", "Si", "Si", "Si", "Si", "Si", "Si", "Si", "Si", "Si", "Si", "Si", "Si", "Si", "Si", "Si", "Si", "Si", "Si", "Si", "Si", "Si", "Si", "Si", "Si", "Si", "Si", "Si", "Si", "Si", "Si", "Si", "Si", "Si", "Si", "Si", "Si", "Si", "Si", "Si", "Si", "Si", "Si", "Si", "Si", "Si", "Si", "Si", "Ni", "Si", "Si", "Ni", "Si", "Si", "Si", "Si", "Ni", "Ni", "Si", "Si", "Si", "Si", "Ni", "Si", "Ni", "Ni", "Si", "Ni", "Ni", "Ni", "Ni", "Ni", "Si", "Si", "Ni", "Ni", "Ni", "Ni", "Ni", "Ni", "Ni", "Ni", "Nb", "Ni", "Ni", "Nb", "Nb", "Nb", "Nb", "Nb", "Nb", "Nb", "Ni", "Ni", "Ni", "Ni", "Ni", "Ni", "Ni", "Ni", "Ni", "Ni", "Ni", "Ni", "Ni", "Ni", "Ni", "Ni", "Ni", "Ni", "Ni", "Ni", "Ni", "Ni", "Ni", "Ni", "Nb", "Nb", "Nb", "Nb", "Nb", "Nb", "Nb", "Nb", "Ni", "Ni", "Ni", "Ni", "Ni", "Ni", "Ni", "Ni", "Ni", "Ni", "Ni", "Ni", "Ni", "Ni", "Ni", "Ni", "Ni", "Ni", "Ni", "Ni", "Ni", "Ni", "Ni", "Ni", "Nb", "Nb", "Nb", "Nb"], "cartesian_positions_angstrom": [[-11.68, -0.51, -14.875], [-10.194, 4.037, -14.572], [-13.41, 1.796, -14.558], [-6.671, -0.09, -14.501], [-3.367, 2.441, -14.489], [-1.662, 0.435, -14.46], [-8.426, 1.989, -14.515], [-5.023, 4.572, -14.299], [-2.374, 4.756, -13.905], [-9.225, -0.362, -13.934], [-7.599, 4.276, -13.866], [-0.858, 2.775, -13.871], [-10.812, 1.517, -13.876], [-5.929, 2.296, -13.668], [-12.79, -2.398, -13.704], [-3.953, 0.047, -13.289], [-12.273, -0.062, -12.9], [-1.883, 1.114, -12.305], [-3.866, 4.233, -12.277], [-7.816, 1.072, -12.348], [-9.553, 2.834, -12.308], [-11.936, 2.746, -12.288], [-11.07, -1.819, -11.908], [-5.677, 0.9, -11.88], [-7.36, 3.263, -11.863], [-5.862, -1.39, -11.85], [-8.566, -1.411, -11.843], [-9.92, 0.549, -11.849], [-2.125, 5.54, -11.623], [-3.84, 2.058, -11.609], [-0.031, 2.063, -11.43], [-13.415, 1.189, -11.48], [-1.9, 3.313, -10.768], [-3.912, -0.226, -10.685], [-0.301, -0.056, -10.642], [-5.455, 3.3, -10.551], [-7.417, -0.225, -10.486], [-9.629, 4.008, -10.417], [-11.739, -0.055, -10.467], [-1.949, 3.308, -8.358], [-3.867, -0.042, -8.304], [-0.035, 6.654, -8.285], [-5.733, 3.342, -8.223], [-7.642, 0.034, -8.195], [-9.622, 3.392, -8.187], [-11.546, 0.01, -8.159], [-1.95, 1.104, -7.498], [-9.602, 1.13, -7.482], [-0.049, 4.434, -7.475], [-3.814, 4.429, -7.453], [-7.662, 4.46, -7.446], [-5.725, 1.119, -7.448], [-11.585, -2.223, -7.444], [-7.693, 4.442, -5.104], [-3.846, 4.442, -5.104], [-5.77, 1.11, -5.104], [0.0, 4.442, -5.104], [-1.923, 1.11, -5.104], [-9.616, 1.11, -5.104], [-11.539, -2.221, -5.104], [-5.77, -1.11, -4.318], [-1.923, 5.552, -4.318], [-3.846, 2.221, -4.318], [-11.539, 2.221, -4.318], [0.0, 2.221, -4.318], [-7.693, 2.221, -4.318], [-9.616, -1.11, -4.318], [-5.77, -1.11, -1.963], [-1.923, 5.552, -1.963], [-3.846, 2.221, -1.963], [-11.539, 2.221, -1.963], [0.0, 2.221, -1.963], [-7.693, 2.221, -1.963], [-9.616, -1.11, -1.963], [-3.846, 0.0, -1.178], [0.0, 6.662, -1.178], [-1.923, 3.331, -1.178], [-9.616, 3.331, -1.178], [-11.539, 0.0, -1.178], [-5.77, 3.331, -1.178], [-7.693, 0.0, -1.178], [-3.846, 0.0, 1.178], [0.0, 6.662, 1.178], [-1.923, 3.331, 1.178], [-9.616, 3.331, 1.178], [-11.539, 0.0, 1.178], [-5.77, 3.331, 1.178], [-7.693, 0.0, 1.178], [-1.923, 1.11, 1.963], [-11.539, -2.221, 1.963], [0.0, 4.442, 1.963], [-7.693, 4.442, 1.963], [-9.616, 1.11, 1.963], [-3.846, 4.442, 1.963], [-5.77, 1.11, 1.963], [-1.923, 1.11, 4.318], [-11.539, -2.221, 4.318], [0.0, 4.442, 4.318], [-7.693, 4.442, 4.318], [-9.616, 1.11, 4.318], [-3.846, 4.442, 4.318], [-5.77, 1.11, 4.318], [0.0, 2.221, 5.104], [-9.616, -1.11, 5.104], [-11.539, 2.221, 5.104], [-5.77, -1.11, 5.104], [-7.693, 2.221, 5.104], [-1.923, 5.552, 5.104], [-3.846, 2.221, 5.104], [-5.772, -1.102, 7.408], [-11.562, 2.197, 7.437], [-13.456, -1.089, 7.438], [-3.813, 2.286, 7.454], [-7.627, 2.248, 7.47], [-1.976, 5.559, 7.5], [-9.662, -1.123, 7.558], [-0.019, 6.659, 8.193], [-7.694, -0.013, 8.181], [-9.615, 3.264, 8.225], [-3.93, 0.081, 8.24], [-1.88, 3.341, 8.302], [-5.699, 3.402, 8.304], [-11.617, 0.052, 8.411], [-9.818, 0.188, 10.151], [-13.045, 0.195, 10.374], [-9.151, 2.443, 10.371], [-1.887, 2.849, 10.516], [-7.647, -0.489, 10.465], [-13.338, 2.915, 10.491], [-4.508, 0.351, 10.509], [-5.531, 3.88, 10.632], [-7.629, 3.931, 11.362], [-3.6, 5.25, 11.503], [-0.5, 1.755, 11.876], [-9.494, -1.297, 11.93], [-10.559, 1.162, 12.008], [-11.641, 3.643, 11.949], [-6.048, -0.826, 11.885], [-3.767, 3.138, 12.078], [-8.063, 1.13, 12.059], [-5.513, 1.693, 12.053], [-1.544, 4.23, 12.178], [-12.814, 1.524, 12.175], [-3.038, 1.096, 12.103], [-11.778, -0.78, 12.232], [-1.282, 6.366, 12.306], [-9.552, 3.149, 12.484], [-6.888, 2.924, 13.347], [-4.436, -0.129, 13.398], [-8.056, -1.803, 13.731], [-1.586, 2.605, 13.778], [-9.662, 0.112, 13.8], [-13.089, -2.526, 13.792], [-3.103, 4.632, 13.831], [-11.349, 2.178, 13.926], [-5.606, 4.727, 14.361], [-12.35, -0.14, 14.484], [-6.929, 0.398, 14.473], [-2.274, 0.394, 14.473], [-8.866, 2.307, 14.548], [-4.27, 2.367, 14.583], [-10.595, -2.147, 14.576], [-0.542, 5.12, 14.614], [-0.545, 1.812, 15.974], [-10.647, 1.035, 16.045], [-3.953, -0.69, 15.99], [-7.233, 3.524, 15.946], [-2.303, 3.798, 16.014], [-12.321, 3.127, 16.068], [-5.61, 1.398, 16.394], [-8.853, -0.951, 15.99], [-13.188, 0.801, 16.771], [-9.807, 3.389, 16.716], [-3.069, 1.572, 16.758], [-6.428, -0.856, 16.747], [-1.396, 6.149, 16.75], [-11.491, -1.258, 16.762], [-4.749, 3.682, 16.75], [-8.094, 1.242, 16.74], [-1.399, 2.862, 18.195], [-11.513, 2.082, 18.193], [-4.684, 0.292, 18.275], [-8.123, 4.563, 18.162], [-3.054, 4.927, 18.188], [-13.186, -2.52, 18.198], [-6.474, 2.535, 18.247], [-9.774, -0.023, 18.193], [-12.34, -0.23, 18.882], [-8.985, 2.276, 18.829], [-2.208, 0.566, 18.884], [-5.568, 4.744, 18.86], [-0.552, 5.17, 19.018], [-10.655, -2.296, 18.981], [-3.903, 2.639, 18.983], [-7.26, 0.177, 18.957], [-0.559, 1.856, 20.394], [-10.68, 1.042, 20.347], [-3.855, -0.712, 20.414], [-7.276, 3.503, 20.346], [-2.226, 3.902, 20.53], [-12.345, 3.122, 20.51], [-5.578, 1.393, 20.511], [-8.955, -1.057, 20.484], [-13.192, 0.83, 21.206], [-9.817, 3.316, 21.134], [-3.063, 1.626, 21.189], [-6.371, -0.904, 21.12], [-1.378, 6.201, 21.217], [-11.532, -1.249, 21.151], [-4.726, 3.669, 21.179], [-8.122, 1.219, 21.103], [-1.388, 2.881, 22.686], [-11.509, 2.074, 22.621], [-4.685, 0.338, 22.645], [-8.07, 4.448, 22.526], [-3.038, 4.967, 22.683], [-13.233, -2.499, 22.656], [-6.417, 2.476, 22.612], [-9.856, 0.06, 22.545], [-12.329, -0.21, 23.312], [-8.945, 2.235, 23.221], [-2.238, 0.611, 23.365], [-5.573, 4.72, 23.298], [-0.566, 5.192, 23.47], [-10.704, -2.283, 23.299], [-3.885, 2.663, 23.41], [-7.203, 0.147, 23.22]]}}, {"contact_face": "(001)", "contact_strains_percent": [1.3, -5.2], "area_angstrom2": 102.5, "formula": "Nb30Ni110Si120", "electron_barrier_eV": 0.61, "hole_barrier_eV": 0.51, "interface_energy_J_per_m2": -0.08, "rough_electron_barriers_at_the_semiconductors_upper_and_lower_faces_from_the_field_in_its_middle_eV": [0.67, 0.55], "depth_of_the_deepest_atom_whose_bonding_differs_from_the_bulks_angstrom": 4.0, "k_mesh": [4, 2, 1], "largest_force_eV_per_angstrom": 0.056, "relaxation_settled": true, "thickest_mixed_layer_angstrom": 2.4, "contact_atoms": 140, "contact_atoms_over_3.6_angstrom_from_the_semiconductors": 78, "structure_from_the_learned_potential": {"lattice_angstrom": [[0.0, 6.662, 0.0], [-15.386, 0.0, 0.0], [2.185, -0.166, 38.32]], "species": ["Nb", "Nb", "Nb", "Nb", "Nb", "Ni", "Ni", "Ni", "Ni", "Ni", "Ni", "Ni", "Ni", "Ni", "Ni", "Ni", "Ni", "Ni", "Ni", "Ni", "Si", "Si", "Si", "Si", "Ni", "Ni", "Si", "Si", "Ni", "Si", "Ni", "Si", "Ni", "Ni", "Ni", "Ni", "Ni", "Ni", "Ni", "Ni", "Si", "Si", "Si", "Si", "Si", "Si", "Si", "Si", "Si", "Si", "Si", "Si", "Si", "Si", "Si", "Si", "Si", "Si", "Si", "Si", "Si", "Si", "Si", "Si", "Si", "Si", "Si", "Si", "Si", "Si", "Si", "Si", "Si", "Si", "Si", "Si", "Si", "Si", "Si", "Si", "Si", "Si", "Si", "Si", "Si", "Si", "Si", "Si", "Si", "Si", "Si", "Si", "Si", "Si", "Si", "Si", "Si", "Si", "Si", "Si", "Si", "Si", "Si", "Si", "Si", "Si", "Si", "Si", "Si", "Si", "Si", "Si", "Si", "Si", "Si", "Si", "Si", "Si", "Si", "Si", "Si", "Si", "Si", "Si", "Si", "Si", "Si", "Si", "Si", "Si", "Si", "Si", "Si", "Si", "Si", "Si", "Si", "Si", "Si", "Si", "Si", "Si", "Si", "Si", "Ni", "Ni", "Si", "Ni", "Ni", "Ni", "Si", "Si", "Si", "Ni", "Si", "Si", "Ni", "Ni", "Si", "Ni", "Ni", "Ni", "Si", "Ni", "Ni", "Ni", "Ni", "Ni", "Ni", "Ni", "Ni", "Ni", "Nb", "Ni", "Ni", "Ni", "Nb", "Nb", "Nb", "Nb", "Nb", "Nb", "Nb", "Nb", "Nb", "Ni", "Ni", "Ni", "Ni", "Ni", "Ni", "Ni", "Ni", "Ni", "Ni", "Ni", "Ni", "Ni", "Ni", "Ni", "Ni", "Ni", "Ni", "Ni", "Ni", "Ni", "Ni", "Ni", "Ni", "Ni", "Ni", "Ni", "Ni", "Ni", "Ni", "Nb", "Nb", "Nb", "Nb", "Nb", "Nb", "Nb", "Nb", "Nb", "Nb", "Ni", "Ni", "Ni", "Ni", "Ni", "Ni", "Ni", "Ni", "Ni", "Ni", "Ni", "Ni", "Ni", "Ni", "Ni", "Ni", "Ni", "Ni", "Ni", "Ni", "Ni", "Ni", "Ni", "Ni", "Ni", "Ni", "Ni", "Ni", "Ni", "Ni", "Nb", "Nb", "Nb", "Nb", "Nb"], "cartesian_positions_angstrom": [[-4.046, 1.119, -13.379], [-0.966, 3.725, -13.216], [-10.233, 2.569, -13.096], [-7.017, 5.222, -13.194], [-13.182, 6.377, -13.082], [-2.493, 5.79, -13.236], [-14.769, 1.696, -13.047], [-5.54, 3.125, -13.094], [-8.562, 0.552, -12.967], [-7.847, 2.936, -12.528], [-9.292, 4.905, -12.428], [-1.832, 1.37, -12.295], [-3.263, 3.509, -12.507], [-11.693, 4.493, -12.219], [-14.14, 4.012, -12.281], [-4.709, 5.433, -12.452], [-15.654, 6.055, -12.287], [-10.867, 0.241, -12.21], [-12.543, 2.15, -12.122], [-6.209, 0.869, -12.066], [-15.356, 2.331, -10.933], [-2.144, 5.244, -11.022], [-4.382, 2.369, -10.907], [-7.995, 1.674, -10.73], [-6.377, 3.472, -10.639], [-8.068, 6.128, -10.587], [-13.179, 4.978, -10.522], [-10.351, 5.459, -10.481], [-3.801, 0.196, -10.661], [-5.867, 5.688, -10.57], [-14.298, 0.316, -10.505], [-12.165, 0.949, -10.33], [-1.352, 0.561, -10.017], [-2.078, 3.036, -10.457], [-9.262, 3.453, -10.511], [-15.368, 4.482, -9.934], [-11.606, 3.511, -9.779], [-4.11, 4.43, -9.826], [-10.006, 0.979, -9.734], [-6.034, 1.106, -9.602], [-13.477, 3.386, -8.411], [-1.861, 1.126, -7.55], [-15.281, 6.649, -8.381], [-5.779, 3.346, -8.395], [-7.701, 6.649, -8.329], [-3.792, 6.679, -8.402], [-9.609, 3.324, -8.309], [-1.899, 3.378, -8.283], [-11.468, 0.112, -8.076], [-13.472, 1.188, -7.472], [-7.677, 4.443, -7.482], [-11.541, 4.489, -7.497], [-15.359, 4.489, -7.465], [-3.822, 4.475, -7.464], [-5.662, 1.133, -7.416], [-9.501, 1.18, -7.383], [-5.77, 1.11, -5.104], [-7.693, 4.442, -5.104], [-1.923, 1.11, -5.104], [-3.846, 4.442, -5.104], [-13.462, 1.11, -5.104], [0.0, 4.442, -5.104], [-9.616, 1.11, -5.104], [-11.539, 4.442, -5.104], [-3.846, 2.221, -4.318], [-5.77, 5.552, -4.318], [0.0, 2.221, -4.318], [-1.923, 5.552, -4.318], [-11.539, 2.221, -4.318], [-13.462, 5.552, -4.318], [-7.693, 2.221, -4.318], [-9.616, 5.552, -4.318], [-3.846, 2.221, -1.963], [-5.77, 5.552, -1.963], [0.0, 2.221, -1.963], [-1.923, 5.552, -1.963], [-11.539, 2.221, -1.963], [-13.462, 5.552, -1.963], [-7.693, 2.221, -1.963], [-9.616, 5.552, -1.963], [-1.923, 3.331, -1.178], [-3.846, 0.0, -1.178], [-13.462, 3.331, -1.178], [0.0, 6.662, -1.178], [-9.616, 3.331, -1.178], [-11.539, 6.662, -1.178], [-5.77, 3.331, -1.178], [-7.693, 6.662, -1.178], [-1.923, 3.331, 1.178], [-3.846, 6.662, 1.178], [-13.462, 3.331, 1.178], [0.0, 6.662, 1.178], [-9.616, 3.331, 1.178], [-11.539, 6.662, 1.178], [-5.77, 3.331, 1.178], [-7.693, 6.662, 1.178], [0.0, 4.442, 1.963], [-1.923, 1.11, 1.963], [-11.539, 4.442, 1.963], [-13.462, 1.11, 1.963], [-7.693, 4.442, 1.963], [-9.616, 1.11, 1.963], [-3.846, 4.442, 1.963], [-5.77, 1.11, 1.963], [0.0, 4.442, 4.318], [-1.923, 1.11, 4.318], [-11.539, 4.442, 4.318], [-13.462, 1.11, 4.318], [-7.693, 4.442, 4.318], [-9.616, 1.11, 4.318], [-3.846, 4.442, 4.318], [-5.77, 1.11, 4.318], [-13.462, 5.552, 5.104], [0.0, 2.221, 5.104], [-9.616, 5.552, 5.104], [-11.539, 2.221, 5.104], [-5.77, 5.552, 5.104], [-7.693, 2.221, 5.104], [-1.923, 5.552, 5.104], [-3.846, 2.221, 5.104], [-7.736, 2.22, 7.443], [-3.829, 2.243, 7.446], [-1.886, 5.549, 7.445], [-5.816, 5.564, 7.45], [-15.376, 2.228, 7.467], [-9.64, 5.539, 7.472], [-13.436, 5.555, 7.485], [-11.546, 2.218, 7.499], [-3.845, 6.653, 8.117], [-5.789, 3.32, 8.143], [-15.354, 0.006, 8.252], [-1.907, 3.339, 8.25], [-7.747, 0.018, 8.264], [-9.632, 3.332, 8.305], [-13.472, 3.343, 8.294], [-11.527, 0.003, 8.333], [-3.733, 6.215, 10.362], [-5.836, 3.288, 10.454], [-8.11, 0.235, 10.592], [-15.222, 0.026, 10.61], [-1.904, 3.27, 10.601], [-9.663, 3.279, 10.702], [-13.54, 3.41, 10.682], [-11.301, 0.112, 10.733], [-7.575, 2.367, 11.47], [-11.675, 2.327, 11.49], [-1.892, 0.895, 11.554], [-9.561, 5.476, 11.62], [-5.123, 5.053, 11.649], [-0.069, 2.216, 11.656], [-7.414, 4.706, 11.767], [-6.03, 0.734, 11.781], [-3.928, 2.856, 11.797], [-13.578, 5.508, 11.777], [-13.451, 1.101, 11.893], [-0.288, 4.525, 11.917], [-2.523, 5.104, 11.947], [-9.626, 1.281, 11.99], [-11.602, 4.471, 12.151], [-3.94, 0.53, 12.337], [-11.594, 0.146, 13.079], [-13.521, 3.053, 13.097], [-8.786, 2.975, 13.398], [-1.014, 6.708, 13.522], [-2.534, 2.03, 13.605], [-6.544, 3.609, 13.617], [-7.284, 1.174, 13.668], [-4.089, 4.044, 13.7], [-5.69, 5.992, 13.726], [-10.178, 4.834, 13.894], [-14.822, 4.92, 13.889], [-0.224, 2.368, 14.221], [-11.308, 2.608, 14.402], [-12.525, 4.922, 14.392], [-9.529, 0.853, 14.439], [-3.35, 6.287, 14.465], [-13.907, 0.514, 14.495], [-4.957, 1.728, 14.475], [-1.752, 4.355, 14.519], [-7.965, 5.465, 14.569], [-1.764, 0.985, 15.841], [-14.087, 3.556, 15.859], [-7.924, 2.347, 15.903], [-4.984, 4.882, 15.9], [-11.059, 6.28, 15.882], [-3.346, 2.973, 15.992], [-0.223, 5.679, 16.05], [-9.541, 4.225, 16.156], [-6.454, 0.293, 15.987], [-12.566, 1.603, 16.302], [-1.045, 3.337, 16.77], [-13.347, 5.952, 16.79], [-7.259, 4.649, 16.874], [-4.132, 0.624, 16.716], [-10.252, 1.939, 16.793], [-2.589, 5.29, 16.732], [-14.869, 1.277, 16.818], [-8.733, 6.6, 16.796], [-5.626, 2.565, 16.838], [-11.8, 3.906, 16.794], [-2.587, 1.94, 18.156], [-14.862, 4.602, 18.204], [-8.734, 3.251, 18.264], [-5.664, 5.944, 18.19], [-11.778, 0.577, 18.292], [-4.135, 3.97, 18.195], [-1.056, 6.635, 18.184], [-10.28, 5.293, 18.248], [-7.223, 1.299, 18.203], [-13.366, 2.652, 18.283], [-0.281, 2.296, 18.943], [-12.57, 4.948, 18.959], [-6.434, 3.611, 18.98], [-3.365, 6.284, 18.898], [-9.499, 0.948, 18.969], [-1.814, 4.291, 19.073], [-14.114, 0.286, 19.133], [-7.979, 5.626, 19.185], [-4.9, 1.599, 19.124], [-11.041, 2.942, 19.16], [-1.817, 0.948, 20.431], [-14.095, 3.618, 20.518], [-7.974, 2.27, 20.524], [-4.917, 4.959, 20.477], [-11.035, 6.285, 20.539], [-3.37, 2.963, 20.619], [-0.256, 5.606, 20.636], [-9.509, 4.28, 20.712], [-6.448, 0.299, 20.715], [-12.568, 1.608, 20.722], [-1.045, 3.288, 21.331], [-13.339, 5.974, 21.444], [-7.217, 4.634, 21.447], [-4.146, 0.628, 21.353], [-10.291, 1.971, 21.484], [-2.58, 5.264, 21.313], [-14.874, 1.278, 21.38], [-8.727, 6.605, 21.479], [-5.668, 2.594, 21.428], [-11.792, 3.929, 21.471], [-2.584, 1.924, 22.737], [-14.85, 4.58, 22.809], [-8.712, 3.249, 22.851], [-5.696, 5.94, 22.864], [-11.777, 0.627, 22.935], [-4.176, 3.975, 22.799], [-1.045, 6.617, 22.757], [-10.314, 5.334, 22.857], [-7.226, 1.301, 22.924], [-13.31, 2.627, 22.888], [-0.276, 2.281, 23.497], [-12.576, 4.955, 23.668], [-6.444, 3.639, 23.606], [-3.356, 6.259, 23.419], [-9.506, 0.968, 23.696], [-1.843, 4.261, 23.575], [-14.116, 0.294, 23.722], [-8.045, 5.585, 23.807], [-4.885, 1.593, 23.718], [-10.97, 3.027, 23.854]]}, "structure_relaxed_in_r2scan": {"lattice_angstrom": [[0.0, 6.662, 0.0], [-15.386, 0.0, 0.0], [2.113, -0.123, 38.339]], "species": ["Nb", "Nb", "Nb", "Nb", "Nb", "Ni", "Ni", "Ni", "Ni", "Ni", "Ni", "Ni", "Ni", "Ni", "Ni", "Ni", "Ni", "Ni", "Ni", "Ni", "Si", "Si", "Si", "Si", "Ni", "Ni", "Si", "Si", "Ni", "Si", "Ni", "Si", "Ni", "Ni", "Ni", "Ni", "Ni", "Ni", "Ni", "Ni", "Si", "Si", "Si", "Si", "Si", "Si", "Si", "Si", "Si", "Si", "Si", "Si", "Si", "Si", "Si", "Si", "Si", "Si", "Si", "Si", "Si", "Si", "Si", "Si", "Si", "Si", "Si", "Si", "Si", "Si", "Si", "Si", "Si", "Si", "Si", "Si", "Si", "Si", "Si", "Si", "Si", "Si", "Si", "Si", "Si", "Si", "Si", "Si", "Si", "Si", "Si", "Si", "Si", "Si", "Si", "Si", "Si", "Si", "Si", "Si", "Si", "Si", "Si", "Si", "Si", "Si", "Si", "Si", "Si", "Si", "Si", "Si", "Si", "Si", "Si", "Si", "Si", "Si", "Si", "Si", "Si", "Si", "Si", "Si", "Si", "Si", "Si", "Si", "Si", "Si", "Si", "Si", "Si", "Si", "Si", "Si", "Si", "Si", "Si", "Si", "Si", "Si", "Si", "Si", "Ni", "Ni", "Si", "Ni", "Ni", "Ni", "Si", "Si", "Si", "Ni", "Si", "Si", "Ni", "Ni", "Si", "Ni", "Ni", "Ni", "Si", "Ni", "Ni", "Ni", "Ni", "Ni", "Ni", "Ni", "Ni", "Ni", "Nb", "Ni", "Ni", "Ni", "Nb", "Nb", "Nb", "Nb", "Nb", "Nb", "Nb", "Nb", "Nb", "Ni", "Ni", "Ni", "Ni", "Ni", "Ni", "Ni", "Ni", "Ni", "Ni", "Ni", "Ni", "Ni", "Ni", "Ni", "Ni", "Ni", "Ni", "Ni", "Ni", "Ni", "Ni", "Ni", "Ni", "Ni", "Ni", "Ni", "Ni", "Ni", "Ni", "Nb", "Nb", "Nb", "Nb", "Nb", "Nb", "Nb", "Nb", "Nb", "Nb", "Ni", "Ni", "Ni", "Ni", "Ni", "Ni", "Ni", "Ni", "Ni", "Ni", "Ni", "Ni", "Ni", "Ni", "Ni", "Ni", "Ni", "Ni", "Ni", "Ni", "Ni", "Ni", "Ni", "Ni", "Ni", "Ni", "Ni", "Ni", "Ni", "Ni", "Nb", "Nb", "Nb", "Nb", "Nb"], "cartesian_positions_angstrom": [[-3.971, 1.095, -13.346], [-0.896, 3.719, -13.244], [-10.165, 2.562, -13.109], [-6.98, 5.187, -13.182], [-13.122, 6.343, -13.05], [-2.441, 5.773, -13.197], [-14.687, 1.665, -13.043], [-5.467, 3.104, -13.092], [-8.529, 0.532, -12.994], [-7.784, 2.898, -12.513], [-9.253, 4.885, -12.412], [-1.749, 1.397, -12.329], [-3.195, 3.508, -12.466], [-11.653, 4.494, -12.212], [-14.094, 3.962, -12.26], [-4.654, 5.388, -12.42], [-15.603, 6.028, -12.252], [-10.8, 0.238, -12.191], [-12.453, 2.135, -12.188], [-6.175, 0.844, -12.116], [-15.302, 2.288, -10.944], [-2.086, 5.163, -11.003], [-4.314, 2.339, -10.882], [-7.954, 1.653, -10.723], [-6.276, 3.453, -10.677], [-8.035, 6.123, -10.618], [-13.125, 4.946, -10.516], [-10.319, 5.435, -10.484], [-3.721, 0.176, -10.665], [-5.827, 5.677, -10.556], [-14.235, 0.273, -10.49], [-12.122, 0.999, -10.336], [-1.276, 0.48, -10.097], [-2.024, 2.977, -10.404], [-9.167, 3.462, -10.446], [-15.279, 4.396, -9.875], [-11.548, 3.425, -9.831], [-4.049, 4.416, -9.798], [-9.96, 0.954, -9.694], [-5.948, 1.082, -9.616], [-13.466, 3.379, -8.446], [-1.876, 1.141, -7.55], [-15.29, 6.668, -8.355], [-5.788, 3.369, -8.389], [-7.704, 6.667, -8.338], [-3.81, 6.702, -8.396], [-9.635, 3.333, -8.267], [-1.939, 3.406, -8.246], [-11.484, 0.099, -8.091], [-13.477, 1.193, -7.47], [-7.695, 4.457, -7.493], [-11.569, 4.477, -7.485], [-15.374, 4.507, -7.462], [-3.872, 4.515, -7.446], [-5.715, 1.156, -7.416], [-9.522, 1.182, -7.377], [-5.77, 1.11, -5.104], [-7.693, 4.442, -5.104], [-1.923, 1.11, -5.104], [-3.846, 4.442, -5.104], [-13.462, 1.11, -5.104], [0.0, 4.442, -5.104], [-9.616, 1.11, -5.104], [-11.539, 4.442, -5.104], [-3.846, 2.221, -4.318], [-5.77, 5.552, -4.318], [0.0, 2.221, -4.318], [-1.923, 5.552, -4.318], [-11.539, 2.221, -4.318], [-13.462, 5.552, -4.318], [-7.693, 2.221, -4.318], [-9.616, 5.552, -4.318], [-3.846, 2.221, -1.963], [-5.77, 5.552, -1.963], [0.0, 2.221, -1.963], [-1.923, 5.552, -1.963], [-11.539, 2.221, -1.963], [-13.462, 5.552, -1.963], [-7.693, 2.221, -1.963], [-9.616, 5.552, -1.963], [-1.923, 3.331, -1.178], [-3.846, 0.0, -1.178], [-13.462, 3.331, -1.178], [0.0, 6.662, -1.178], [-9.616, 3.331, -1.178], [-11.539, 6.662, -1.178], [-5.77, 3.331, -1.178], [-7.693, 6.662, -1.178], [-1.923, 3.331, 1.178], [-3.846, 6.662, 1.178], [-13.462, 3.331, 1.178], [0.0, 6.662, 1.178], [-9.616, 3.331, 1.178], [-11.539, 6.662, 1.178], [-5.77, 3.331, 1.178], [-7.693, 6.662, 1.178], [0.0, 4.442, 1.963], [-1.923, 1.11, 1.963], [-11.539, 4.442, 1.963], [-13.462, 1.11, 1.963], [-7.693, 4.442, 1.963], [-9.616, 1.11, 1.963], [-3.846, 4.442, 1.963], [-5.77, 1.11, 1.963], [0.0, 4.442, 4.318], [-1.923, 1.11, 4.318], [-11.539, 4.442, 4.318], [-13.462, 1.11, 4.318], [-7.693, 4.442, 4.318], [-9.616, 1.11, 4.318], [-3.846, 4.442, 4.318], [-5.77, 1.11, 4.318], [-13.462, 5.552, 5.104], [0.0, 2.221, 5.104], [-9.616, 5.552, 5.104], [-11.539, 2.221, 5.104], [-5.77, 5.552, 5.104], [-7.693, 2.221, 5.104], [-1.923, 5.552, 5.104], [-3.846, 2.221, 5.104], [-7.715, 2.22, 7.461], [-3.832, 2.2, 7.467], [-1.894, 5.537, 7.421], [-5.8, 5.551, 7.452], [-15.369, 2.21, 7.481], [-9.631, 5.563, 7.479], [-13.444, 5.572, 7.465], [-11.52, 2.227, 7.476], [-3.836, 6.6, 8.179], [-5.765, 3.315, 8.187], [-15.376, -0.024, 8.26], [-1.914, 3.329, 8.215], [-7.716, 0.014, 8.285], [-9.615, 3.347, 8.298], [-13.445, 3.357, 8.237], [-11.536, 0.014, 8.314], [-3.737, 5.95, 10.414], [-5.735, 3.414, 10.518], [-7.987, 0.238, 10.636], [-15.351, -0.051, 10.628], [-1.976, 3.516, 10.555], [-9.663, 3.307, 10.677], [-13.377, 3.513, 10.585], [-11.382, 0.192, 10.687], [-7.56, 2.4, 11.428], [-11.658, 2.333, 11.547], [-1.688, 1.216, 11.955], [-9.666, 5.581, 11.549], [-5.529, 5.395, 11.595], [0.013, 2.28, 11.065], [-7.654, 4.655, 11.705], [-5.896, 1.031, 11.908], [-3.854, 2.682, 11.814], [-13.514, 5.592, 11.766], [-13.526, 1.163, 11.81], [-0.074, 4.342, 11.85], [-1.913, 5.588, 11.661], [-9.589, 1.323, 12.023], [-11.595, 4.485, 12.166], [-3.8, 0.442, 12.316], [-11.589, 0.186, 13.061], [-13.505, 3.126, 13.017], [-8.807, 3.033, 13.44], [-1.055, 6.767, 13.802], [-2.675, 2.102, 13.798], [-6.549, 3.684, 13.519], [-7.33, 1.245, 13.689], [-4.087, 4.273, 13.425], [-5.669, 6.146, 13.791], [-10.169, 4.949, 13.848], [-14.888, 4.96, 13.835], [-0.278, 2.48, 13.751], [-11.317, 2.667, 14.434], [-12.569, 4.986, 14.39], [-9.579, 0.866, 14.42], [-3.371, 6.375, 14.577], [-13.959, 0.611, 14.466], [-5.004, 1.858, 14.537], [-1.83, 4.366, 14.56], [-7.925, 5.488, 14.56], [-1.752, 1.089, 15.955], [-14.168, 3.563, 15.78], [-7.951, 2.373, 15.927], [-4.982, 4.911, 15.872], [-11.106, 6.324, 15.889], [-3.363, 3.012, 16.123], [-0.256, 5.734, 16.032], [-9.57, 4.24, 16.094], [-6.455, 0.337, 16.036], [-12.612, 1.643, 16.278], [-1.066, 3.402, 16.842], [-13.38, 5.974, 16.784], [-7.271, 4.682, 16.892], [-4.149, 0.682, 16.801], [-10.29, 1.968, 16.814], [-2.613, 5.345, 16.794], [-14.874, 1.316, 16.889], [-8.763, 6.629, 16.79], [-5.664, 2.633, 16.883], [-11.862, 3.96, 16.774], [-2.598, 1.995, 18.259], [-14.877, 4.646, 18.214], [-8.755, 3.292, 18.272], [-5.68, 5.975, 18.225], [-11.808, 0.618, 18.284], [-4.161, 4.015, 18.256], [-1.064, 6.665, 18.24], [-10.298, 5.304, 18.239], [-7.244, 1.325, 18.235], [-13.39, 2.698, 18.286], [-0.291, 2.333, 18.996], [-12.586, 4.984, 18.961], [-6.464, 3.654, 19.025], [-3.383, 6.326, 18.964], [-9.53, 0.977, 18.973], [-1.83, 4.341, 19.139], [-14.121, 0.315, 19.174], [-7.998, 5.669, 19.199], [-4.927, 1.64, 19.171], [-11.062, 2.98, 19.168], [-1.829, 0.987, 20.481], [-14.112, 3.662, 20.52], [-8.001, 2.294, 20.527], [-4.938, 4.996, 20.513], [-11.052, 6.319, 20.525], [-3.386, 2.996, 20.665], [-0.272, 5.649, 20.672], [-9.525, 4.312, 20.716], [-6.467, 0.324, 20.739], [-12.582, 1.648, 20.727], [-1.055, 3.323, 21.378], [-13.349, 6.003, 21.458], [-7.241, 4.661, 21.458], [-4.164, 0.658, 21.405], [-10.305, 1.995, 21.483], [-2.6, 5.308, 21.366], [-14.886, 1.321, 21.417], [-8.756, 6.639, 21.487], [-5.695, 2.64, 21.446], [-11.809, 3.973, 21.467], [-2.598, 1.964, 22.792], [-14.857, 4.626, 22.835], [-8.734, 3.274, 22.856], [-5.72, 5.977, 22.901], [-11.789, 0.671, 22.951], [-4.184, 4.009, 22.835], [-1.061, 6.641, 22.807], [-10.337, 5.375, 22.855], [-7.256, 1.317, 22.941], [-13.319, 2.666, 22.893], [-0.285, 2.308, 23.545], [-12.577, 5.003, 23.68], [-6.459, 3.663, 23.62], [-3.377, 6.3, 23.49], [-9.528, 0.995, 23.745], [-1.841, 4.296, 23.613], [-14.113, 0.329, 23.758], [-8.077, 5.592, 23.83], [-4.917, 1.635, 23.735], [-10.982, 3.085, 23.863]]}}], "notes_on_the_results": {"notes": ["in all of its cells the two crystals have mixed, so the interface isn't abrupt: the barrier there is that of the mixed layer found, and not of the contact's own crystal and face, and the interface energy includes the heat of that reaction, as far as this thin cell and short search let it go", "the search could add or remove atoms at the chemical potentials given, as if from a reservoir, and the interface energy includes what that gained; had the two crystals been their only source, with pure elements left over, the same cells would give 0.17 J/m², or less if those elements reacted in turn"]}, "run_times": ["structure search with the learned potential PET-MAD, 4 runs (227 to 260 atoms): 1,239 to 1,793 s each on 16 vCPUs (AMD EPYC, Intel Xeon).", "r²SCAN relaxation in our DFT code, 2 runs (227 to 228 atoms): 308 to 383 s each on 16 vCPUs (AMD EPYC).", "r²SCAN single point in our DFT code (228 atoms): 1,078 s on 60 vCPUs (AMD EPYC).", "r²SCAN single point in our DFT code, 2 runs (227 to 260 atoms): 149 to 262 s each on 60 vCPUs (AMD EPYC).", "r²SCAN relaxation in our DFT code (260 atoms): 686 s on 60 vCPUs (AMD EPYC)."]}